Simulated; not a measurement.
{"formula": "Fe2OF3", "space_group": "Amm2", "property": "band gap", "method": {"name": "HSE06, without phonons or spin–orbit coupling", "program": "dft", "known_error": "In our tests on 44 magnetic insulators of 3d metals, HSE06 missed the measured gap, mostly an edge of absorption, by 0.7 eV on average, and was usually too wide."}, "notes": ["The least direct gap is taken within one spin.", "Coordinates of k are in the reciprocal axes of the conventional cell.", "The remaining notes are on the crystal's structure and ground state.", "r²SCAN+U can choose the wrong magnetic order, or give one to a crystal that really has none."], "caution": "The crystal's structure or ground state is in some doubt; see the notes after the results.", "structure": {"cell": {"a": 3.099, "b": 6.841, "c": 6.569}, "sites": [["Fe", "2a", 0, 0, 0], ["Fe", "2b", 0.5, 0, 0.4593], ["O", "2a", 0, 0, 0.2927], ["F", "2a", 0, 0, 0.6868], ["F", "4e", 0.5, 0.2115, 0.9887]], "relaxed_in": "r²SCAN+U (U = 2.5 eV on Fe)", "starting_structure": "a calculated one from the Open Quantum Materials Database"}, "values": {"band_gap_eV": 1.33, "gap_type": "between opposite spins", "valence_top_at": "zone-boundary point k = (0.5, 1, 0)", "conduction_bottom_at": "zone-boundary point k = (0.5, 1, 0)", "least_direct_gap_eV": 3.18, "least_direct_gap_at": "zone-boundary point k = (0.5, 0.5, 0.5)", "sizes_of_the_largest_moments_within_atomic_spheres_μB": {"Fe": 3.97, "O": 0.27}}, "ground_state": {"method": "r²SCAN+U", "program": "dft", "energy_above_hull_meV_per_atom": 29, "band_gap_eV": 0.81, "magnetic_order": "ferrimagnetic"}, "notes_on_the_results": {"notes": ["The valence top is in the majority spin, and the conduction bottom in the other.", "The remaining notes are on the crystal's structure and ground state.", "The crystal's relaxation began in space group Pm with 6 atoms in the primitive cell, and ended within 0.03 Å of the higher symmetry of space group Amm2.", "In rougher runs, whose k-points may differ, another magnetic order lies only 2.7 meV per Fe above the one that is given, and has a gap in r²SCAN+U that is about 0.5 eV wider."]}, "run_times": {"this_property": ["HSE06 single point with band energies (6 atoms, 147 k-points, bands at 10 k-points, spin-polarised): 20 s on 16 vCPUs (AMD EPYC)."]}}